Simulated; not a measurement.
{"title": "Selective deposition: binding and first reactions of SiMe₂(NMe₂)₂ [bis(dimethylamino)dimethylsilane] on amorphous HfO₂ with 6.7 OH per nm²", "notation": "A star marks what is bound to the surface. Me is methyl and NMe₂ is dimethylamido.", "series": [{"series": "Selective deposition: SiMe₂(NMe₂)₂ [bis(dimethylamino)dimethylsilane] on each surface", "what_changes": "the surface"}, {"series": "Selective deposition: each inhibitor on amorphous HfO₂ with 6.7 OH per nm²", "what_changes": "the inhibitor"}], "method": {"slab": "The slab was cut from a glass that the learned potential PET-MAD-S 1.6 quenched from the melt, and that r²SCAN+rVV10 relaxed to zero stress. Its lower part is held, and carries three split water molecules. That potential placed the water, and annealed the slab, and r²SCAN+rVV10 then chose among several forms. For this record DFT relaxed all but the 49 held atoms of the slab's 105 (Hf₂₈H₁₄O₆₃), in a periodic cell of 11.05 by 10.82 Å at 92° (1.19 nm²) that is 35 Å high.", "dft": "Plane-wave PAW DFT, with a cutoff of 540 eV (around which the plane waves fade out), the Γ point alone, Gaussian smearing of 0.01 eV and a dipole correction. Each gas is one molecule in a box, at the same cutoff. Structures were converged on r²SCAN+rVV10's own forces, to 0.03 eV/Å unless a doubt says otherwise, by our optimiser, in which a learned potential only chooses the next point. Each energy is then a single point with a search for lower electronic states, magnetic ones included. The values in HSE06-D3(BJ), optB88-vdW, rev-vdW-DF2 and ωB97M-V are such single points on r²SCAN+rVV10's structures, and not those methods' own minima or saddles.", "search_for_poses": "Poses of the whole molecule were proposed by the learned potential PET-MAD-S 1.6.0 and another learned potential, from 240 starts and by brief heating. DFT relaxed 6 of the lowest. The bound state is the lowest that stayed whole, of those and of the reactions' own starts, and a lower one may exist.", "search_for_reactions": "The sorts of reaction were chosen by rule, from the molecule's groups and the face's sites. Each was searched with the potential PET-MAD (PET-MAD-S 1.6, learned from r²SCAN without spin), with D3(BJ) added, from many docked starts at a few sites of each kind and from the lowest poses, by climbing from half-made bonds and by driving them. A second search with a learned potential proposed further paths. DFT followed the likeliest paths of the likeliest sorts, going by their tops and by how firmly their products are held. A product is its own path's, and a lower one may lie at another site. A saddle has a negative curvature in DFT, and was followed down on both sides. No barrier was searched for between the gas, the bound state and a path's own start. A lower path, or another reaction altogether, may exist.", "warnings": "The optimiser's points go through the program's interface for dynamics, which can warn of a trajectory's energy whenever the search jumps to an unrelated structure. A real change of electronic state at a given structure shows against its single point, and is then listed as a doubt.", "states": "All of these are r²SCAN+rVV10's, unless a key names another method. An atom's number is its place in the cell, and a bonded neighbour is any atom within about 1.3 times the sum of the covalent radii, which at a saddle can be a mere contact. Energies count from the surface before the step, with any arriving gas far away. An imaginary wavenumber is from DFT's curvature along a direction that the optimiser's model gave, so its size is a lower limit. A slab's gap and edges are those of the whole thin slab at its k-points, surface states and underside included, so they aren't the material's own. Where a molecule has no bound empty level, its LUMO is a state of its box. The dipole is the whole cell's, and is positive where its positive end is on top. Lists of vibrations hold the other atoms still, and so can give a smaller imaginary one. Positions are those of the molecule and the atoms that hold it, with the vacuum along +z."}, "known_errors": ["This method's transition states missed our check against measurements: r²SCAN+rVV10 put 18 of 19, mostly of small molecules on silicon and metals, lower against the gas than experiments do, and was off by 0.38 eV on average (76% of their mean size, or 3.7 decades in a rate at 250 °C), and rev-vdW-DF2 by 0.30 eV (59%). A second check judged r²SCAN+rVV10's mean errors by pass marks that we fixed beforehand. Its measurements are mostly of small molecules, and its desorptions mostly of weakly bound ones, near 200 K. The 55 free-energy barriers to desorption from metals were 22% off, mostly too high, which passes, but is no better than guessing one value for all (rev-vdW-DF2 was 30% off, mostly too low, and misses). Without Au and Ag r²SCAN+rVV10's error is 32%, which would miss. The 31 on bare oxides and graphite were 18% off, which passes (rev-vdW-DF2 was 29% off, and misses). The 20 prefactors of desorption were 1.5 decades off, mostly too high, which only just passes, but is no better than guessing one value for all. The 16 free-energy barriers to a first reaction on metals were 26% off, mostly too low, which misses (rev-vdW-DF2 was 26% off, mostly too low, and misses). The 14 free-energy barriers to a layer's decomposition on metals were 51% off, mostly too high, which misses, and is no better than guessing one value for all (rev-vdW-DF2 was 50% off, and misses). The worst was four times too high, in a perfect layer that left its fragments no free site, and 3 more layers gave no value. The 10 chances that a precursor reacts at a collision were 4.2 decades off, too high in 8, which misses, and is no better than guessing one value for all (rev-vdW-DF2 was 4.0 decades off, too high in 8, and misses). About half of those references are our estimates from the dose that saturates a face, whereas the calculation is for its best site. The 12 chances that H₂ or CH₄ reacts at a collision with a metal were 1.6 decades off, too high in 12, which passes (rev-vdW-DF2 was 1.0 decades off, too high in 10, and passes). The 43 full layers' densities were 27% off, which misses. On metals the outcome was right for 42 of 43 molecules that react on heating, and 18 of 27 that leave whole, which misses. Another 5 of its slowest cases hadn't ended. No rate was checked for a precursor of Mo, Ru or Hf, on a native oxide, or for any precursor on a layer.", "In r²SCAN+rVV10, 39 bound states moved by 0.02 eV on average (1% of the binding), and by 0.2 eV at most. The tops of 34 fastest reactions moved by 0.11 eV (11% of the barrier): four were lower by 0.1 to 0.5 eV, and three were higher, the worst by 0.8 and 1.2 eV. Once a slower reaction's top fell by 0.5 eV, which made it the fastest. Both searches share their potentials and their rules for sites, so they can miss the same path.", "Outside the rates, energies are electronic ones, extrapolated to no smearing, with no zero-point, thermal or entropy terms and no spin–orbit coupling. They hold for this slab and coverage, and the slab's size wasn't varied for this case.", "The face is one ideal slab, without steps, defects or impurities other than any that its description names, and it carries one such molecule in each cell.", "These are calculated steps on ideal slabs, and no forecast of whether or where a film grows, even where the methods agree. A rule that we built on such steps called 22 of 50 published cases of selective deposition rightly (44%), where always saying “no selectivity” gets 25."], "doubts": ["This is one patch of 1.2 nm² of one glass, whose sites differ from each other and from other patches'."], "binding": {"value": {"quantity": "adsorption energy, which is negative where it binds. With its sign turned it's the barrier to desorption, if none lies in the way of adsorption", "eV": {"r²SCAN+rVV10": -1.23, "HSE06-D3(BJ)": -1.35, "optB88-vdW": -1.27, "rev-vdW-DF2": -0.95, "ωB97M-V": -1.39}, "agreement": "The slab's 5 methods with dispersion agree on the sign, and span 0.44 eV, or 36% of r²SCAN+rVV10's value."}, "relaxed_poses_above_the_lowest_in_r²SCAN+rVV10_eV": "0.00, 0.02, 0.05, 0.11, 0.11, 0.13. These are the relaxations' own energies, before any search for a lower magnetic state.", "held_by": "1 bond between its N and the face's Hf", "shortest_distances_Å": {"its N to the face's Hf": 2.64}, "its_most_stretched_bond": "Si–N, by 5%", "states": {"the surface alone": {"bonded_neighbours_Å": {"Hf60": "O63 2.06, O50 2.10, O53 2.11, O41 2.12, O75 2.13, O76 2.14, O57 2.23", "Hf73": "O59 1.95, O63 2.05, O76 2.08, O77 2.09, O66 2.20, O67 2.23"}, "bader_charges_e": {"Hf60": 2.67, "Hf73": 2.67}, "gap_eV": {"r²SCAN+rVV10": 4.29, "HSE06-D3(BJ)": 5.31}, "band_edges_from_the_vacuum_eV": {"r²SCAN+rVV10": {"highest_filled": -5.69, "lowest_empty": -1.4}, "HSE06-D3(BJ)": {"highest_filled": -6.39, "lowest_empty": -1.07}}, "dipole_e_Å": 0.45}, "the free molecule": {"bonded_neighbours_Å": {"Si106": "N116 1.72, N125 1.72, C107 1.87, C111 1.87", "N116": "C117 1.45, C115 1.45, Si106 1.72", "H120": "C115 1.10"}, "bader_charges_e": {"Si106": 3.08, "N116": -1.53, "H120": -0.03}, "homo_lumo_gap_eV": {"r²SCAN+rVV10": 4.71, "HSE06-D3(BJ)": 5.07}}, "the bound molecule": {"bonded_neighbours_Å": {"Hf60": "O63 2.06, O41 2.09, O50 2.10, O76 2.11, O53 2.12, O75 2.14, O57 2.24", "Hf73": "O59 2.02, O63 2.06, O76 2.06, O77 2.11, O66 2.23, O67 2.29, N116 2.64", "Si106": "N125 1.73, N116 1.82, C107 1.85, C111 1.86", "N116": "C115 1.48, C117 1.48, Si106 1.82, Hf73 2.64", "H120": "C115 1.09"}, "bader_charges_e": {"Hf60": 2.67, "Hf73": 2.7, "Si106": 3.06, "N116": -1.47, "H120": -0.01, "sum over the atoms from the gas": 0.03}, "gap_eV": {"r²SCAN+rVV10": 4.07, "HSE06-D3(BJ)": 4.91}, "dipole_e_Å": 0.7}}, "vibrations": {"method": "r²SCAN+rVV10, harmonic, with imaginary wavenumbers written as negative", "moving_atoms": "C6H18N2Si", "zero_point_energy_less_the_reactants_eV": 0.1, "wavenumbers_per_cm": [3169, 3120, 3118, 3108, 3104, 3097, 3091, 3084, 3056, 3048, 3027, 3006, 2990, 2983, 2980, 2954, 2929, 2914, 1522, 1516, 1507, 1499, 1494, 1483, 1479, 1476, 1471, 1459, 1456, 1453, 1448, 1442, 1433, 1419, 1312, 1278, 1268, 1244, 1191, 1181, 1167, 1125, 1122, 1121, 1090, 1048, 1010, 923, 864, 827, 811, 756, 709, 698, 643, 577, 464, 393, 379, 372, 364, 340, 312, 306, 285, 255, 247, 240, 235, 215, 210, 198, 171, 154, 117, 105, 83, 77, 53, 39, 27]}, "positions_Å": "O41 9.96 0.16 12.24; O50 12.04 1.48 12.33; O53 10.97 3.16 14.17; O57 11.79 -0.93 13.71; O59 6.98 -0.35 13.57; Hf60 10.77 1.06 13.96; O63 8.85 1.72 14.27; O66 6.56 1.91 15.15; O67 8.23 -2.07 14.88; Hf73 7.94 0.17 15.28; O75 12.60 1.23 15.05; O76 9.95 -0.32 15.32; O77 6.37 -0.20 16.63; Si106 9.09 0.06 18.85; C107 9.59 -1.58 18.16; H108 9.78 -2.27 18.99; H109 8.78 -2.02 17.57; H110 10.50 -1.54 17.56; C111 7.49 -0.08 19.80; H112 6.68 -0.36 19.12; H113 7.20 0.84 20.31; H114 7.60 -0.86 20.55; C115 10.17 1.86 17.22; N116 8.86 1.26 17.50; C117 7.96 2.36 17.90; H118 10.52 2.47 18.06; H119 10.92 1.10 17.00; H120 10.08 2.52 16.35; H121 7.86 3.07 17.08; H122 8.36 2.90 18.77; H123 6.98 1.98 18.15; C124 11.74 0.28 19.71; N125 10.34 0.59 19.92; C126 10.17 1.69 20.85; H127 11.85 -0.57 19.04; H128 12.22 0.01 20.66; H129 12.29 1.13 19.29; H130 9.11 1.89 21.02; H131 10.64 2.61 20.49; H132 10.62 1.45 21.82"}, "reactions": [{"sort": "exchange of its NMe₂ with the face's O–H", "equation": "O–H* + SiMe₂(NMe₂)₂ → O–SiMe₂(NMe₂)* + HNMe₂", "reacting_bonds": {"where_the_path's_search_began": "at an OH bonded to one Hf, with the proton of a neighbour, an OH bonded to two Hf", "bonds_to_form": ["H99–N116", "Si106–O103"], "bonds_to_break": ["O72–H99"], "bonds_free_to_break_or_stay": ["Si106–N116"]}, "outcome": "One saddle was found on the path. DFT relaxed another start at this site to a minimum with the by-product still adsorbed, and that gives the products on the surface. No way to it was joined. The by-product was then taken away and the rest relaxed by DFT, with no saddle for its leaving searched for.", "values": [{"quantity": "barrier, from the bound molecule to the highest saddle", "eV": {"r²SCAN+rVV10": 0.66, "HSE06-D3(BJ)": 0.81, "optB88-vdW": 0.65, "rev-vdW-DF2": 0.56, "ωB97M-V": 0.82}, "agreement": "The slab's 5 methods with dispersion span 0.26 eV, or 39% of r²SCAN+rVV10's value."}, {"quantity": "energy of the highest saddle, from the reactants apart", "eV": {"r²SCAN+rVV10": -0.57, "HSE06-D3(BJ)": -0.54, "optB88-vdW": -0.61, "rev-vdW-DF2": -0.39, "ωB97M-V": -0.57}, "agreement": "The slab's 5 methods with dispersion agree on the sign, and span 0.22 eV, or 39% of r²SCAN+rVV10's value."}, {"quantity": "reaction energy with all the products on the surface, from the reactants apart", "eV": {"r²SCAN+rVV10": -2.15, "HSE06-D3(BJ)": -2.31, "optB88-vdW": -2.27, "rev-vdW-DF2": -2.0, "ωB97M-V": -2.1}, "agreement": "The slab's 5 methods with dispersion agree on the sign, and span 0.31 eV, or 14% of r²SCAN+rVV10's value."}, {"quantity": "reaction energy with the by-product in the gas, from the reactants apart", "eV": {"r²SCAN+rVV10": -1.39, "HSE06-D3(BJ)": -1.47, "optB88-vdW": -1.4, "rev-vdW-DF2": -1.27, "ωB97M-V": -1.35}, "agreement": "The slab's 5 methods with dispersion agree on the sign, and span 0.20 eV, or 14% of r²SCAN+rVV10's value."}, {"quantity": "desorption energy of the by-product, which includes the surface's relaxation afterwards, with no barrier searched for", "eV": {"r²SCAN+rVV10": 0.76, "HSE06-D3(BJ)": 0.85, "optB88-vdW": 0.87, "rev-vdW-DF2": 0.74, "ωB97M-V": 0.75}, "agreement": "The slab's 5 methods with dispersion agree on the sign, and span 0.13 eV, or 17% of r²SCAN+rVV10's value."}], "notes": ["Where two minima follow each other on the path, the saddle between them wasn't located. They can differ in conformation or in bonding."], "states": [{"state": "the path's start", "is": "a minimum", "energy_eV": -0.85, "lengths_Å": {"H99–N116": 1.76, "Si106–O103": 3.95, "O72–H99": 1.01, "Si106–N116": 1.78}, "bonded_neighbours_Å": {"O72": "H99 1.01, Hf74 2.11, Hf55 2.14", "H99": "O72 1.01", "O103": "H104 0.98, Hf55 1.97", "Si106": "N125 1.72, N116 1.78, C107 1.86, C111 1.87", "N116": "C117 1.46, C115 1.46, Si106 1.78"}, "bader_charges_e": {"O72": -1.35, "H99": 0.62, "O103": -1.28, "Si106": 3.07, "N116": -1.46, "sum over the atoms from the gas": 0.06}, "gap_eV": {"r²SCAN+rVV10": 3.77, "HSE06-D3(BJ)": 4.72}, "dipole_e_Å": 0.51, "other_bonds_since_the_reactants": "O51–Hf55 parted"}, {"state": "the saddle", "is": "a saddle", "energy_eV": -0.57, "lengths_Å": {"H99–N116": 1.61, "Si106–O103": 2.42, "O72–H99": 1.02, "Si106–N116": 1.78}, "angles_deg": {"O72–H99–N116": 172, "Si106–N116–H99": 102, "N116–Si106–O103": 86}, "imaginary_wavenumber_per_cm": 62, "bonded_neighbours_Å": {"O72": "H99 1.02, Hf74 2.09, Hf55 2.13", "H99": "O72 1.02", "O103": "H104 0.98, Hf55 2.00", "Si106": "N116 1.78, N125 1.82, C107 1.87, C111 1.90", "N116": "C117 1.47, C115 1.47, Si106 1.78"}, "bader_charges_e": {"O72": -1.35, "H99": 0.61, "O103": -1.3, "Si106": 3.04, "N116": -1.48}, "gap_eV": {"r²SCAN+rVV10": 4.28, "HSE06-D3(BJ)": 5.12}, "dipole_e_Å": 0.72, "other_bonds_since_the_reactants": "Hf55–N125 formed, and O51–Hf55 parted"}, {"state": "intermediate 1", "is": "a minimum", "energy_eV": -0.82, "lengths_Å": {"H99–N116": 1.05, "Si106–O103": 1.81, "O72–H99": 1.66, "Si106–N116": 1.95}, "other_bonds_since_the_reactants": "Hf24–O51 and Hf55–N125 formed, and O51–Hf55 parted"}, {"state": "the path's end", "is": "a minimum", "energy_eV": -1.39, "lengths_Å": {"H99–N116": 1.01, "Si106–O103": 1.65, "O72–H99": 4.34, "Si106–N116": 3.88}, "bonded_neighbours_Å": {"O72": "Hf55 1.96, Hf74 1.99", "H99": "N116 1.01", "O103": "H104 1.08, Si106 1.65, Hf55 2.21", "Si106": "O103 1.65, N125 1.77, C111 1.84, C107 1.86", "N116": "H99 1.01, C115 1.45, C117 1.45"}, "bader_charges_e": {"O72": -1.3, "H99": 0.36, "O103": -1.52, "Si106": 3.09, "N116": -1.05}, "gap_eV": {"r²SCAN+rVV10": 4.06, "HSE06-D3(BJ)": 4.77}, "dipole_e_Å": 1.01, "other_bonds_since_the_reactants": "Hf24–O51 and Hf55–N125 formed, and O51–Hf55 parted"}, {"state": "the leaving gas", "is": "a molecule of C₂H₇N", "lengths_Å": {"H99–N116": 1.01}, "bonded_neighbours_Å": {"H99": "N116 1.01", "N116": "H99 1.01, C115 1.45, C117 1.45"}, "bader_charges_e": {"H99": 0.34, "N116": -1.03}, "homo_lumo_gap_eV": {"r²SCAN+rVV10": 5.15, "HSE06-D3(BJ)": 5.6}}, {"state": "the products together on the surface", "bonded_neighbours_Å": {"O72": "H104 1.01, Hf74 2.09, Hf55 2.18", "H99": "N116 1.01", "O103": "Si106 1.62, Hf55 2.05", "Si106": "O103 1.62, N125 1.77, C111 1.86, C107 1.86", "N116": "H99 1.01, C115 1.46, C117 1.46"}, "bader_charges_e": {"O72": -1.35, "H99": 0.35, "O103": -1.55, "Si106": 3.11, "N116": -1.05}, "gap_eV": {"r²SCAN+rVV10": 4.29, "HSE06-D3(BJ)": 5.13}, "dipole_e_Å": 0.78}, {"state": "the product without its by-product", "bonded_neighbours_Å": {"O72": "H104 1.01, Hf74 2.08, Hf55 2.17", "O103": "Si106 1.62, Hf55 2.04", "Si106": "O103 1.62, N125 1.77, C107 1.86, C111 1.86"}, "bader_charges_e": {"O72": -1.35, "O103": -1.54, "Si106": 3.11}, "gap_eV": {"r²SCAN+rVV10": 4.3, "HSE06-D3(BJ)": 5.31}, "dipole_e_Å": 0.6}], "vibrations_at_its_top": {"method": "r²SCAN+rVV10, harmonic, with imaginary wavenumbers written as negative", "moving_atoms": "C6H20N2OSi", "zero_point_energy_less_the_reactants_eV": 0.13, "wavenumbers_per_cm": [3332, 3146, 3122, 3121, 3117, 3110, 3107, 3105, 3076, 3073, 3037, 3028, 3026, 3016, 3008, 2990, 2974, 2964, 2952, 2506, 1512, 1505, 1500, 1499, 1489, 1488, 1484, 1482, 1463, 1458, 1457, 1451, 1447, 1445, 1433, 1419, 1282, 1274, 1271, 1253, 1197, 1175, 1174, 1153, 1141, 1118, 1114, 1068, 1051, 1050, 1008, 956, 933, 872, 866, 822, 799, 735, 706, 660, 627, 594, 559, 449, 412, 397, 375, 356, 341, 337, 313, 300, 275, 272, 252, 236, 227, 205, 195, 194, 173, 151, 124, 116, 107, 90, 72, 61, 40, -47]}, "positions_Å": {"the saddle": "Hf55 4.15 4.93 17.09; O72 5.04 3.01 17.35; Hf74 4.84 1.48 15.94; H99 5.71 3.16 18.10; O103 5.22 5.97 18.42; H104 5.88 6.61 18.08; Si106 5.51 4.52 20.34; C107 6.13 6.17 20.96; H108 5.32 6.90 21.03; H109 6.58 6.06 21.95; H110 6.87 6.60 20.28; C111 5.43 3.55 21.97; H112 6.42 3.57 22.44; H113 5.13 2.50 21.91; H114 4.75 4.05 22.66; C115 7.77 4.28 18.67; N116 6.65 3.60 19.33; C117 7.07 2.27 19.77; H118 8.05 3.73 17.77; H119 7.49 5.29 18.38; H120 8.65 4.33 19.33; H121 7.49 1.72 18.92; H122 6.23 1.69 20.15; H123 7.84 2.31 20.56; C124 2.92 5.34 20.23; N125 3.83 4.33 19.68; C126 3.25 3.00 19.95; H127 3.31 6.34 20.04; H128 2.77 5.22 21.32; H129 1.93 5.26 19.76; H130 3.92 2.22 19.59; H131 2.31 2.90 19.41; H132 3.07 2.85 21.02", "the product without its by-product": "Hf55 4.20 4.66 16.79; O72 5.05 2.81 17.56; Hf74 4.93 1.35 16.09; O103 5.03 5.45 18.48; H104 5.72 2.98 18.30; Si106 5.91 5.04 19.78; C107 4.80 4.51 21.18; H108 4.25 3.61 20.92; H109 5.35 4.32 22.11; H110 4.08 5.30 21.38; C111 7.01 6.46 20.28; H112 6.42 7.31 20.61; H113 7.62 6.80 19.44; H114 7.67 6.17 21.10; C124 7.35 2.70 20.34; N125 6.88 3.63 19.32; C126 7.93 3.89 18.32; H127 6.55 2.47 21.04; H128 8.20 3.10 20.91; H129 7.67 1.77 19.87; H130 8.23 2.94 17.85; H131 8.82 4.36 18.75; H132 7.53 4.52 17.52"}, "notes_on_the_results": {"doubts": ["By the surface after the step, O103–H104 parted too. The energies include that."]}}, {"sort": "scission of its Si–NMe₂ bond", "equation": "SiMe₂(NMe₂)₂ → SiMe₂(NMe₂)* + NMe₂*", "reacting_bonds": {"where_the_path's_search_began": "with the molecule's Si brought to an OH bonded to two Hf, and its N to a Hf atom bonded to six O, across the bond between those", "bonds_to_form": ["Si106–O77", "N116–Hf73"], "bonds_to_break": ["Si106–N116"], "bonds_free_to_break_or_stay": ["O77–Hf73"]}, "outcome": "One saddle was found on the path. The product has a lower form, which a learned potential found and DFT relaxed, and the way to it wasn't calculated. The reaction energy is that form's.", "values": [{"quantity": "barrier, from the bound molecule to the highest saddle", "eV": {"r²SCAN+rVV10": 1.36, "HSE06-D3(BJ)": 1.44, "optB88-vdW": 1.36, "rev-vdW-DF2": 1.32, "ωB97M-V": 1.51}, "agreement": "The slab's 5 methods with dispersion span 0.19 eV, or 14% of r²SCAN+rVV10's value."}, {"quantity": "energy of the highest saddle, from the reactants apart", "eV": {"r²SCAN+rVV10": 0.13, "HSE06-D3(BJ)": 0.08, "optB88-vdW": 0.09, "rev-vdW-DF2": 0.37, "ωB97M-V": 0.12}, "agreement": "The slab's 5 methods with dispersion agree on the sign, and span 0.29 eV, or 223% of r²SCAN+rVV10's value."}, {"quantity": "reaction energy with all the products on the surface, from the reactants apart", "eV": {"r²SCAN+rVV10": -0.83, "HSE06-D3(BJ)": -0.94, "optB88-vdW": -0.76, "rev-vdW-DF2": -0.45, "ωB97M-V": -0.84}, "agreement": "The slab's 5 methods with dispersion agree on the sign, and span 0.49 eV, or 59% of r²SCAN+rVV10's value."}], "states": [{"state": "the saddle", "is": "a saddle", "energy_eV": 0.13, "lengths_Å": {"Si106–O77": 1.79, "N116–Hf73": 2.33, "Si106–N116": 2.39, "O77–Hf73": 2.25}, "angles_deg": {"N116–Si106–O77": 74, "Hf73–O77–Si106": 119, "Si106–N116–Hf73": 95, "O77–Hf73–N116": 68}, "imaginary_wavenumber_per_cm": 78, "bonded_neighbours_Å": {"Hf73": "O76 2.05, O63 2.05, O59 2.07, O66 2.22, O77 2.25, O67 2.29, N116 2.33", "O77": "H105 1.00, Si106 1.79, Hf73 2.25, Hf74 2.66", "Si106": "N125 1.78, O77 1.79, C107 1.87, C111 1.91", "N116": "C117 1.47, C115 1.47, Hf73 2.33"}, "bader_charges_e": {"Hf73": 2.69, "O77": -1.47, "Si106": 3.03, "N116": -1.25, "sum over the atoms from the gas": 0.14}, "gap_eV": {"r²SCAN+rVV10": 3.7, "HSE06-D3(BJ)": 4.64}, "dipole_e_Å": 0.55}, {"state": "the settled product", "bonded_neighbours_Å": {"Hf73": "O76 2.06, O63 2.08, O59 2.15, O66 2.17, O77 2.18, O67 2.60, N116 2.17", "O77": "Si106 1.65, Hf74 2.17, Hf73 2.18", "Si106": "O77 1.65, N125 1.72, C111 1.86, C107 1.87", "N116": "C115 1.44, C117 1.45, Hf73 2.17"}, "bader_charges_e": {"Hf73": 2.7, "O77": -1.57, "Si106": 3.12, "N116": -1.23}, "gap_eV": {"r²SCAN+rVV10": 2.86, "HSE06-D3(BJ)": 3.57}, "dipole_e_Å": 0.81}], "notes_on_the_results": {"doubts": ["By the path's end, O77–H105 parted too. The energies include that."]}}], "rates": {"about": "Rates are by transition-state theory, from each named method's energies on r²SCAN+rVV10's structures, with a value for each temperature. The spread is the range of the methods' logarithms. rev-vdW-DF2 and optB88-vdW are close kin, so their agreement shows little. Gases are ideal, with their translation, rigid rotation, symmetry number and spin. Calculated vibrations are r²SCAN+rVV10's harmonic ones, of the whole molecule and of the surface's light atoms that it engages. A small imaginary one counts as real, and any under 50 cm⁻¹ is raised to that. Estimated vibrations come from a rule of ours, which turns a gas's rigid motions into soft vibrations and is fitted to calculated ones, so their prefactors are only typical ones. On 919 calculated states, most of them outside that fit, it misses the free energy's thermal part by 12% on average (about 13-fold in a rate at 280 °C), and by far more with bulky ligands, so it's shifted to match a like calculated state where there is one. Every site is taken to cover 0.2 nm², to match the calculated one, to ignore its neighbours and to trap each molecule that strikes it while it's empty. Desorption follows from that by detailed balance. “At once” marks a constant over kT/h, about 10¹³ s⁻¹, where this theory fails and no spread is given. A reaction's rate is how fast an unreacted site is converted for good, if that were its only reaction. A product can fall back until its by-product leaves, or until a further step uses it up, which is assumed to take a second. Only the time that a site spends unreacted is counted, so a rate can exceed that step's. The rate includes the wait for a molecule, so it can't exceed the collisions, and methods that all reach that limit may still differ on the barrier. Tunnelling, other conformers and a weakly bound molecule's free gliding are left out, so the spread isn't the whole error. These are single steps on an ideal face, and not rates of growth.", "celsius": [150, 250, 350, 450], "gas_pressure_Pa": 10, "log10_collisions_with_a_site_per_second": [4.3, 4.3, 4.2, 4.2], "the_whole_molecule": {"vibrations": "calculated", "entropy_of_adsorption_J_per_mol_K_at_250_C_and_1_bar": -226, "desorption": {"log10_prefactor_per_second_at_250_C": 19.9, "arrhenius_activation_energy_eV_at_250_C": {"r²SCAN+rVV10": 1.1, "rev-vdW-DF2": 0.82, "optB88-vdW": 1.13, "HSE06-D3(BJ)": 1.22, "ωB97M-V": 1.25}, "log10_rate_constant_per_second": {"r²SCAN+rVV10": [6.8, 9.3, 11.0, 12.2], "rev-vdW-DF2": [10.1, 12.0, "at once", "at once"], "optB88-vdW": [6.4, 9.0, 10.7, 11.9], "HSE06-D3(BJ)": [5.3, 8.1, 10.0, 11.3], "ωB97M-V": [5.0, 7.8, 9.7, 11.1], "spread": [5.1, 4.2, null, null]}}, "log10_share_of_sites_taken_if_it_did_not_react": {"r²SCAN+rVV10": [-2.5, -5.0, -6.7, -8.0], "rev-vdW-DF2": [-5.8, -7.7, -9.0, -9.9], "optB88-vdW": [-2.1, -4.7, -6.5, -7.7], "HSE06-D3(BJ)": [-1.1, -3.9, -5.8, -7.1], "ωB97M-V": [-0.7, -3.5, -5.5, -6.9], "spread": [5.1, 4.2, 3.5, 3.0]}}, "reactions": [{"equation": "O–H* + SiMe₂(NMe₂)₂ → O–SiMe₂(NMe₂)* + HNMe₂", "vibrations": "calculated", "over_its_transition_state_from_the_bound_molecule": {"log10_prefactor_per_second_at_250_C": 11.0, "arrhenius_activation_energy_eV_at_250_C": {"r²SCAN+rVV10": 0.63, "rev-vdW-DF2": 0.53, "optB88-vdW": 0.63, "HSE06-D3(BJ)": 0.78, "ωB97M-V": 0.79}, "log10_rate_constant_per_second": {"r²SCAN+rVV10": [3.4, 4.9, 5.8, 6.5], "rev-vdW-DF2": [4.6, 5.8, 6.7, 7.2], "optB88-vdW": [3.5, 4.9, 5.9, 6.6], "HSE06-D3(BJ)": [1.6, 3.4, 4.6, 5.5], "ωB97M-V": [1.5, 3.3, 4.5, 5.4], "spread": [3.1, 2.5, 2.2, 1.8]}}, "log10_reverse_rate_constant_per_second": {"r²SCAN+rVV10": [-9.2, -5.6, -3.1, -1.4], "rev-vdW-DF2": [-9.5, -5.9, -3.4, -1.6], "optB88-vdW": [-10.1, -6.3, -3.7, -1.9], "HSE06-D3(BJ)": [-11.4, -7.4, -4.7, -2.7], "ωB97M-V": [-8.6, -5.1, -2.8, -1.0], "spread": [2.8, 2.3, 1.9, 1.7]}, "desorption_of_its_by_product": {"log10_prefactor_per_second_at_250_C": 16.1, "arrhenius_activation_energy_eV_at_250_C": {"r²SCAN+rVV10": 0.66, "rev-vdW-DF2": 0.64, "optB88-vdW": 0.77, "HSE06-D3(BJ)": 0.74, "ωB97M-V": 0.64}, "log10_rate_constant_per_second": {"r²SCAN+rVV10": [8.2, 9.8, 10.8, 11.5], "rev-vdW-DF2": [8.5, 10.0, 11.0, 11.7], "optB88-vdW": [7.0, 8.7, 9.9, 10.7], "HSE06-D3(BJ)": [7.2, 9.0, 10.1, 10.9], "ωB97M-V": [8.4, 9.9, 10.9, 11.6], "spread": [1.5, 1.3, 1.1, 1.0]}}, "log10_chance_that_a_colliding_molecule_reacts_before_it_leaves": {"r²SCAN+rVV10": [-3.4, -4.4, -5.2, -5.6], "rev-vdW-DF2": [-5.5, -6.2, -6.6, -6.9], "optB88-vdW": [-2.9, -4.1, -4.8, -5.4], "HSE06-D3(BJ)": [-3.7, -4.7, -5.4, -5.8], "ωB97M-V": [-3.5, -4.5, -5.2, -5.7], "spread": [2.6, 2.1, 1.8, 1.5]}, "log10_rate_per_site_per_second_if_it_were_the_only_reaction": {"r²SCAN+rVV10": [0.9, -0.2, -0.9, -1.4], "rev-vdW-DF2": [-1.2, -1.9, -2.3, -2.7], "optB88-vdW": [1.4, 0.2, -0.6, -1.2], "HSE06-D3(BJ)": [0.6, -0.4, -1.1, -1.6], "ωB97M-V": [0.8, -0.2, -1.0, -1.5], "spread": [2.6, 2.1, 1.7, 1.5]}}, {"equation": "SiMe₂(NMe₂)₂ → SiMe₂(NMe₂)* + NMe₂*", "note": "By r²SCAN+rVV10 at 150 °C its product mostly falls back, so its rate rests on the assumed further step, and would be higher if that is quicker.", "vibrations": "calculated and estimated", "over_its_transition_state_from_the_bound_molecule": {"log10_prefactor_per_second_at_250_C": 11.0, "log10_rate_constant_per_second": {"r²SCAN+rVV10": [-5.0, -1.9, 0.2, 1.6], "rev-vdW-DF2": [-4.5, -1.5, 0.5, 1.9], "optB88-vdW": [-4.9, -1.8, 0.2, 1.7], "HSE06-D3(BJ)": [-5.9, -2.6, -0.5, 1.1], "ωB97M-V": [-6.7, -3.3, -1.0, 0.6], "spread": [2.2, 1.8, 1.5, 1.3]}}, "log10_rate_per_site_per_second_if_it_were_the_only_reaction": {"r²SCAN+rVV10": [-8.6, -10.3, -11.6, -12.4], "rev-vdW-DF2": [-13.1, -14.0, -14.6, -15.1], "optB88-vdW": [-9.3, -10.9, -12.1, -12.9], "HSE06-D3(BJ)": [-7.4, -9.2, -10.6, -11.6], "ωB97M-V": [-8.6, -10.2, -11.5, -12.4], "spread": [5.7, 4.8, 4.0, 3.5]}}]}, "run_times": ["placing of the adsorbate's starts, by geometry alone: 4 s on 4 vCPUs (AMD EPYC).", "relaxations with a learned potential, and not DFT, 2 runs (132 atoms): 2 to 59 s each on one shared H100.", "anneals by molecular dynamics, and relaxations with a learned potential, and not DFT, 4 runs (122 to 132 atoms): 39 to 83 s each on one shared H100.", "search for poses with the learned potential PET-MAD-S 1.6.0 and D3 (132 atoms): 1,251 s on 16 vCPUs (Intel Xeon).", "r²SCAN+rVV10 relaxation, with the learned potential PET-MAD choosing the steps, 18 runs (105 to 132 atoms): 51 to 230 s each on 16 vCPUs (AMD EPYC).", "r²SCAN+rVV10 single point, with a search for lower electronic states, 27 runs (105 to 132 atoms): 87 to 246 s each on 16 vCPUs (AMD EPYC, Intel Xeon).", "r²SCAN+rVV10 relaxation of a molecule in the DFT code, with the learned potential PET-MAD choosing the steps, 3 runs (10 to 27 atoms): 27 to 36 s each on 8 vCPUs (AMD EPYC).", "r²SCAN+rVV10 single point of a molecule in the DFT code, with a search for lower electronic states, 3 runs (10 to 27 atoms): 24 to 49 s each on 8 vCPUs (AMD EPYC).", "search for the step's paths with the learned potential PET-MAD and D3(BJ), 2 runs (132 atoms): 7,677 to 7,950 s each on 16 vCPUs (AMD EPYC).", "first guesses at the step's saddles with the learned potential PET-MAD and D3(BJ), 2 runs (132 atoms): 425 to 579 s each on 16 vCPUs (AMD EPYC, Intel Xeon).", "searches for saddles and their ends with a learned potential, and not DFT, 6 runs (132 atoms): 27 to 521 s each on one shared H100.", "turning groups about their bonds, with no energies, 2 runs: 3 s each on 4 vCPUs (AMD EPYC).", "checks of the proposed structures with the learned potential PET-MAD and D3(BJ), 2 runs (132 atoms): 222 to 652 s each on 8 vCPUs (AMD EPYC).", "r²SCAN+rVV10 search for saddles and their ends in the DFT code, with the learned potential PET-MAD choosing the steps, 5 runs (132 atoms): 607 to 2,680 s each on 16 vCPUs (AMD EPYC).", "rev-vdW-DF2 single point of a molecule in the DFT code, with a search for lower electronic states, 3 runs (10 to 27 atoms): 18 to 28 s each on 8 vCPUs (AMD EPYC, Intel Xeon).", "optB88-vdW single point of a molecule in the DFT code, with a search for lower electronic states, 3 runs (10 to 27 atoms): 20 to 35 s each on 8 vCPUs (AMD EPYC, Intel Xeon).", "HSE06-D3(BJ) single point of a molecule in the DFT code, with a search for lower electronic states (27 atoms): 12 s on one H200.", "ωB97M-V single point of a molecule in the DFT code, with a search for lower electronic states (27 atoms): 14 s on one H200.", "HSE06-D3(BJ) single point of a molecule in the DFT code, with a search for lower electronic states, 2 runs (10 atoms): 24 to 25 s each on 8 vCPUs (AMD EPYC, Intel Xeon).", "ωB97M-V single point of a molecule in the DFT code, with a search for lower electronic states, 2 runs (10 atoms): 64 to 66 s each on 8 vCPUs (AMD EPYC, Intel Xeon).", "rev-vdW-DF2 single point, with a search for lower electronic states, 5 runs (105 to 132 atoms): 53 to 118 s each on 16 vCPUs (AMD EPYC, Intel Xeon).", "optB88-vdW single point, with a search for lower electronic states, 5 runs (105 to 132 atoms): 46 to 136 s each on 16 vCPUs (AMD EPYC, Intel Xeon).", "HSE06-D3(BJ) single point, with a search for lower electronic states, 3 runs (105 to 132 atoms): 23 to 24 s each on one H200.", "ωB97M-V single point, with a search for lower electronic states, 3 runs (105 to 132 atoms): 50 to 53 s each on one H200.", "rev-vdW-DF2 single points on 6 structures in the DFT code, with a search for lower electronic states (132 atoms): 638 s on 16 vCPUs (AMD EPYC).", "optB88-vdW single points on 6 structures in the DFT code, with a search for lower electronic states (132 atoms): 553 s on 16 vCPUs (AMD EPYC).", "HSE06-D3(BJ) single points on 6 structures in the DFT code, with a search for lower electronic states (132 atoms): 116 s on one H200.", "ωB97M-V single points on 6 structures in the DFT code, with a search for lower electronic states (132 atoms): 14,505 s on 16 vCPUs (AMD EPYC).", "rev-vdW-DF2 single points on 3 structures in the DFT code, with a search for lower electronic states (132 atoms): 213 s on 16 vCPUs (AMD EPYC).", "optB88-vdW single points on 3 structures in the DFT code, with a search for lower electronic states (132 atoms): 184 s on 16 vCPUs (AMD EPYC).", "HSE06-D3(BJ) single points on 3 structures in the DFT code, with a search for lower electronic states (132 atoms): 78 s on one H200.", "ωB97M-V single points on 3 structures in the DFT code, with a search for lower electronic states (132 atoms): 137 s on one H200.", "rev-vdW-DF2 single points on 4 structures in the DFT code, with a search for lower electronic states (132 atoms): 536 s on 16 vCPUs (AMD EPYC).", "optB88-vdW single points on 4 structures in the DFT code, with a search for lower electronic states (132 atoms): 327 s on 16 vCPUs (AMD EPYC).", "HSE06-D3(BJ) single points on 4 structures in the DFT code, with a search for lower electronic states (132 atoms): 96 s on one H200.", "ωB97M-V single points on 4 structures in the DFT code, with a search for lower electronic states (132 atoms): 189 s on one H200.", "r²SCAN+rVV10 force constants by finite differences in the DFT code, 19 runs (105 to 132 atoms): 361 to 1,655 s each on 16 vCPUs (AMD EPYC, Intel Xeon).", "r²SCAN+rVV10 force constants by finite differences in the DFT code, 2 runs (10 to 27 atoms): 295 to 1,889 s each on 8 vCPUs (AMD EPYC).", "HSE06-D3(BJ) single point, with a search for lower electronic states, 2 runs (122 to 132 atoms): 721 to 860 s each on 16 vCPUs (Intel Xeon).", "ωB97M-V single point, with a search for lower electronic states, 2 runs (122 to 132 atoms): 2,297 to 2,498 s each on 16 vCPUs (AMD EPYC, Intel Xeon)."]}